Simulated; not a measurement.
{"series": "A molecule breaks one of a surface atom's bonds (the etchant: H₂O; the proton's relay: H₂O; the surface: Ge(100)-(2×1), with one H on each dimer atom; the site: 1; the atom's end groups: H; the atom's bonds to the solid: 3; the kind of bond: one to the solid)", "what_changes": "the bond", "about": "These values are gathered from the members' own records, and the series may have further members that aren't given here. A pair of members is compared in the methods that have both. The methods disagree on it if two put it in opposite orders, each by more than any stated margin, and it's otherwise too close to tell if one is within that margin. Signs are counted likewise. A percentage is null where the mean size is within the margin. Agreement between methods doesn't show that they're right.", "quantities": [{"quantity": "the barrier from the lowest earlier minimum on the surface to the saddle, in eV", "methods_and_checks": ["Plane-wave PAW DFT on slabs in VASP 6.6.1, with no zero-point terms. A learned potential proposed the structures, r²SCAN+rVV10 converged them, and any other method is a single point on those. Where 17 saddles from the same search were set against experiments, mostly for small molecules on silicon and metals, r²SCAN+rVV10's energy from the gas was off by 0.38 eV on average (70% of their mean size), and too low in 16. Against seven measured activation energies of eliminations from silanes, halodisilanes and germanes in the gas, r²SCAN+rVV10 with zero-point terms was off by 0.18 eV on average (8%), and missed our mark on the changes between like reactions (0.28 eV off, or about 100% of their mean size). On those molecules ωB97M-V (7%) and CCSD(T) (5%) met our marks. The highest step of one atom's removal didn't predict the measured activation energies of eight whole etches of Si and SiO₂, and missed our mark. Three of those, all by halogens or their atoms, had a stage for which no path to a stable product was found, and the other five were off by 0.8 eV on average (about 80%). These checks, and any counts of repeated searches, are from calculations in our DFT code, another code. The quickest 26 of 28 steps that were searched afresh in both codes had the same sort of outcome, though in one a search found only a part of the path. Their r²SCAN+rVV10 barriers and other energies differed by a mean 0.018 eV (under 2%), and by at most 0.05 eV but for two reaction energies (0.13 and 0.28 eV), whose searches probably found different products. The other 2 weren't compared. RPBE has no dispersion term, so can put a state that dispersion binds, as it does a large adsorbed molecule, far too high. The methods' agreement is therefore also counted without it. A value “on a cluster” is a hybrid's on the slab, corrected to the named method on a cluster that is cut from it, and so isn't independent of that hybrid's."], "members": [{"member": "to *Ge (a back bond)", "r²SCAN+rVV10": 1.9, "HSE06-D3(BJ)": 2.07, "rev-vdW-DF2": 1.77, "RPBE": 1.98, "ωB97M-V on a cluster": 2.21}, {"member": "to *GeH (a dimer bond)", "r²SCAN+rVV10": 1.22, "HSE06-D3(BJ)": 1.24, "rev-vdW-DF2": 1.07, "RPBE": 1.12, "ωB97M-V on a cluster": 1.37}], "agreement": {"margin": 0.03, "all methods but RPBE and ωB97M-V on a cluster": {"on_each_member's_sign": {"agree": 2, "disagree": 0}, "on_each_pair's_order": {"agree": 1, "disagree": 0}}, "all methods": {"on_each_member's_sign": {"agree": 2, "disagree": 0}, "on_each_pair's_order": {"agree": 1, "disagree": 0}}, "HSE06-D3(BJ) against r²SCAN+rVV10": {"on_each_member's_sign": {"agree": 2, "disagree": 0}, "on_each_pair's_order": {"agree": 1, "disagree": 0}, "mean_difference": 0.095, "mean_absolute_difference_as_percent_of_the_mean_size": 6.1, "mean_absolute_difference_in_changes_between_members_as_percent_of_their_mean_size": 22.1}, "rev-vdW-DF2 against r²SCAN+rVV10": {"on_each_member's_sign": {"agree": 2, "disagree": 0}, "on_each_pair's_order": {"agree": 1, "disagree": 0}, "mean_difference": -0.14, "mean_absolute_difference_as_percent_of_the_mean_size": 9.0, "mean_absolute_difference_in_changes_between_members_as_percent_of_their_mean_size": 2.9}, "RPBE against r²SCAN+rVV10": {"on_each_member's_sign": {"agree": 2, "disagree": 0}, "on_each_pair's_order": {"agree": 1, "disagree": 0}, "mean_difference": -0.01, "mean_absolute_difference_as_percent_of_the_mean_size": 5.8, "mean_absolute_difference_in_changes_between_members_as_percent_of_their_mean_size": 26.5}, "ωB97M-V on a cluster against r²SCAN+rVV10": {"on_each_member's_sign": {"agree": 2, "disagree": 0}, "on_each_pair's_order": {"agree": 1, "disagree": 0}, "mean_difference": 0.23, "mean_absolute_difference_as_percent_of_the_mean_size": 14.7, "mean_absolute_difference_in_changes_between_members_as_percent_of_their_mean_size": 23.5}}}, {"quantity": "the largest rise on the whole way from the reactants to the products, any desorption included, in eV", "methods_and_checks": ["Plane-wave PAW DFT on slabs in VASP 6.6.1, with no zero-point terms. A learned potential proposed the structures, r²SCAN+rVV10 converged them, and any other method is a single point on those. Where 17 saddles from the same search were set against experiments, mostly for small molecules on silicon and metals, r²SCAN+rVV10's energy from the gas was off by 0.38 eV on average (70% of their mean size), and too low in 16. Against seven measured activation energies of eliminations from silanes, halodisilanes and germanes in the gas, r²SCAN+rVV10 with zero-point terms was off by 0.18 eV on average (8%), and missed our mark on the changes between like reactions (0.28 eV off, or about 100% of their mean size). On those molecules ωB97M-V (7%) and CCSD(T) (5%) met our marks. The highest step of one atom's removal didn't predict the measured activation energies of eight whole etches of Si and SiO₂, and missed our mark. Three of those, all by halogens or their atoms, had a stage for which no path to a stable product was found, and the other five were off by 0.8 eV on average (about 80%). These checks, and any counts of repeated searches, are from calculations in our DFT code, another code. The quickest 26 of 28 steps that were searched afresh in both codes had the same sort of outcome, though in one a search found only a part of the path. Their r²SCAN+rVV10 barriers and other energies differed by a mean 0.018 eV (under 2%), and by at most 0.05 eV but for two reaction energies (0.13 and 0.28 eV), whose searches probably found different products. The other 2 weren't compared. RPBE has no dispersion term, so can put a state that dispersion binds, as it does a large adsorbed molecule, far too high. The methods' agreement is therefore also counted without it. A value “on a cluster” is a hybrid's on the slab, corrected to the named method on a cluster that is cut from it, and so isn't independent of that hybrid's."], "members": [{"member": "to *Ge (a back bond)", "r²SCAN+rVV10": 1.9, "HSE06-D3(BJ)": 2.07, "rev-vdW-DF2": 1.77, "RPBE": 2.07, "ωB97M-V on a cluster": 2.21}, {"member": "to *GeH (a dimer bond)", "r²SCAN+rVV10": 1.22, "HSE06-D3(BJ)": 1.24, "rev-vdW-DF2": 1.07, "RPBE": 1.2, "ωB97M-V on a cluster": 1.37}], "agreement": {"margin": 0.03, "all methods but RPBE and ωB97M-V on a cluster": {"on_each_member's_sign": {"agree": 2, "disagree": 0}, "on_each_pair's_order": {"agree": 1, "disagree": 0}}, "all methods": {"on_each_member's_sign": {"agree": 2, "disagree": 0}, "on_each_pair's_order": {"agree": 1, "disagree": 0}}, "HSE06-D3(BJ) against r²SCAN+rVV10": {"on_each_member's_sign": {"agree": 2, "disagree": 0}, "on_each_pair's_order": {"agree": 1, "disagree": 0}, "mean_difference": 0.095, "mean_absolute_difference_as_percent_of_the_mean_size": 6.1, "mean_absolute_difference_in_changes_between_members_as_percent_of_their_mean_size": 22.1}, "rev-vdW-DF2 against r²SCAN+rVV10": {"on_each_member's_sign": {"agree": 2, "disagree": 0}, "on_each_pair's_order": {"agree": 1, "disagree": 0}, "mean_difference": -0.14, "mean_absolute_difference_as_percent_of_the_mean_size": 9.0, "mean_absolute_difference_in_changes_between_members_as_percent_of_their_mean_size": 2.9}, "RPBE against r²SCAN+rVV10": {"on_each_member's_sign": {"agree": 2, "disagree": 0}, "on_each_pair's_order": {"agree": 1, "disagree": 0}, "mean_difference": 0.075, "mean_absolute_difference_as_percent_of_the_mean_size": 6.1, "mean_absolute_difference_in_changes_between_members_as_percent_of_their_mean_size": 27.9}, "ωB97M-V on a cluster against r²SCAN+rVV10": {"on_each_member's_sign": {"agree": 2, "disagree": 0}, "on_each_pair's_order": {"agree": 1, "disagree": 0}, "mean_difference": 0.23, "mean_absolute_difference_as_percent_of_the_mean_size": 14.7, "mean_absolute_difference_in_changes_between_members_as_percent_of_their_mean_size": 23.5}}}, {"quantity": "the saddle's energy from the gas, in eV", "methods_and_checks": ["Plane-wave PAW DFT on slabs in VASP 6.6.1, with no zero-point terms. A learned potential proposed the structures, r²SCAN+rVV10 converged them, and any other method is a single point on those. Where 17 saddles from the same search were set against experiments, mostly for small molecules on silicon and metals, r²SCAN+rVV10's energy from the gas was off by 0.38 eV on average (70% of their mean size), and too low in 16. Against seven measured activation energies of eliminations from silanes, halodisilanes and germanes in the gas, r²SCAN+rVV10 with zero-point terms was off by 0.18 eV on average (8%), and missed our mark on the changes between like reactions (0.28 eV off, or about 100% of their mean size). On those molecules ωB97M-V (7%) and CCSD(T) (5%) met our marks. The highest step of one atom's removal didn't predict the measured activation energies of eight whole etches of Si and SiO₂, and missed our mark. Three of those, all by halogens or their atoms, had a stage for which no path to a stable product was found, and the other five were off by 0.8 eV on average (about 80%). These checks, and any counts of repeated searches, are from calculations in our DFT code, another code. The quickest 26 of 28 steps that were searched afresh in both codes had the same sort of outcome, though in one a search found only a part of the path. Their r²SCAN+rVV10 barriers and other energies differed by a mean 0.018 eV (under 2%), and by at most 0.05 eV but for two reaction energies (0.13 and 0.28 eV), whose searches probably found different products. The other 2 weren't compared. RPBE has no dispersion term, so can put a state that dispersion binds, as it does a large adsorbed molecule, far too high. The methods' agreement is therefore also counted without it. A value “on a cluster” is a hybrid's on the slab, corrected to the named method on a cluster that is cut from it, and so isn't independent of that hybrid's."], "members": [{"member": "to *Ge (a back bond)", "r²SCAN+rVV10": 1.22, "HSE06-D3(BJ)": 1.47, "rev-vdW-DF2": 1.18, "RPBE": 2.07, "ωB97M-V on a cluster": 1.59}, {"member": "to *GeH (a dimer bond)", "r²SCAN+rVV10": 0.54, "HSE06-D3(BJ)": 0.64, "rev-vdW-DF2": 0.48, "RPBE": 1.2, "ωB97M-V on a cluster": 0.75}], "agreement": {"margin": 0.03, "all methods but RPBE and ωB97M-V on a cluster": {"on_each_member's_sign": {"agree": 2, "disagree": 0}, "on_each_pair's_order": {"agree": 1, "disagree": 0}}, "all methods": {"on_each_member's_sign": {"agree": 2, "disagree": 0}, "on_each_pair's_order": {"agree": 1, "disagree": 0}}, "HSE06-D3(BJ) against r²SCAN+rVV10": {"on_each_member's_sign": {"agree": 2, "disagree": 0}, "on_each_pair's_order": {"agree": 1, "disagree": 0}, "mean_difference": 0.175, "mean_absolute_difference_as_percent_of_the_mean_size": 19.9, "mean_absolute_difference_in_changes_between_members_as_percent_of_their_mean_size": 22.1}, "rev-vdW-DF2 against r²SCAN+rVV10": {"on_each_member's_sign": {"agree": 2, "disagree": 0}, "on_each_pair's_order": {"agree": 1, "disagree": 0}, "mean_difference": -0.05, "mean_absolute_difference_as_percent_of_the_mean_size": 5.7, "mean_absolute_difference_in_changes_between_members_as_percent_of_their_mean_size": 2.9}, "RPBE against r²SCAN+rVV10": {"on_each_member's_sign": {"agree": 2, "disagree": 0}, "on_each_pair's_order": {"agree": 1, "disagree": 0}, "mean_difference": 0.755, "mean_absolute_difference_as_percent_of_the_mean_size": 85.8, "mean_absolute_difference_in_changes_between_members_as_percent_of_their_mean_size": 27.9}, "ωB97M-V on a cluster against r²SCAN+rVV10": {"on_each_member's_sign": {"agree": 2, "disagree": 0}, "on_each_pair's_order": {"agree": 1, "disagree": 0}, "mean_difference": 0.29, "mean_absolute_difference_as_percent_of_the_mean_size": 33.0, "mean_absolute_difference_in_changes_between_members_as_percent_of_their_mean_size": 23.5}}}, {"quantity": "the adsorption energy, in eV", "methods_and_checks": ["Plane-wave PAW DFT on slabs in VASP 6.6.1, with no zero-point terms. A learned potential proposed the structures, r²SCAN+rVV10 converged them, and any other method is a single point on those. Where 17 saddles from the same search were set against experiments, mostly for small molecules on silicon and metals, r²SCAN+rVV10's energy from the gas was off by 0.38 eV on average (70% of their mean size), and too low in 16. Against seven measured activation energies of eliminations from silanes, halodisilanes and germanes in the gas, r²SCAN+rVV10 with zero-point terms was off by 0.18 eV on average (8%), and missed our mark on the changes between like reactions (0.28 eV off, or about 100% of their mean size). On those molecules ωB97M-V (7%) and CCSD(T) (5%) met our marks. The highest step of one atom's removal didn't predict the measured activation energies of eight whole etches of Si and SiO₂, and missed our mark. Three of those, all by halogens or their atoms, had a stage for which no path to a stable product was found, and the other five were off by 0.8 eV on average (about 80%). These checks, and any counts of repeated searches, are from calculations in our DFT code, another code. The quickest 26 of 28 steps that were searched afresh in both codes had the same sort of outcome, though in one a search found only a part of the path. Their r²SCAN+rVV10 barriers and other energies differed by a mean 0.018 eV (under 2%), and by at most 0.05 eV but for two reaction energies (0.13 and 0.28 eV), whose searches probably found different products. The other 2 weren't compared. RPBE has no dispersion term, so can put a state that dispersion binds, as it does a large adsorbed molecule, far too high. The methods' agreement is therefore also counted without it. A value “on a cluster” is a hybrid's on the slab, corrected to the named method on a cluster that is cut from it, and so isn't independent of that hybrid's."], "members": [{"member": "to *Ge (a back bond)", "r²SCAN+rVV10": -0.68, "HSE06-D3(BJ)": -0.6, "rev-vdW-DF2": -0.58, "RPBE": 0.09, "ωB97M-V on a cluster": -0.62}, {"member": "to *GeH (a dimer bond)", "r²SCAN+rVV10": -0.68, "HSE06-D3(BJ)": -0.6, "rev-vdW-DF2": -0.6, "RPBE": 0.08, "ωB97M-V on a cluster": -0.62}], "agreement": {"margin": 0.03, "all methods but RPBE and ωB97M-V on a cluster": {"on_each_member's_sign": {"agree": 2, "disagree": 0}, "on_each_pair's_order": {"agree": 0, "disagree": 0, "too_close_to_tell": 1}}, "all methods": {"on_each_member's_sign": {"agree": 0, "disagree": 2}, "on_each_pair's_order": {"agree": 0, "disagree": 0, "too_close_to_tell": 1}}, "HSE06-D3(BJ) against r²SCAN+rVV10": {"on_each_member's_sign": {"agree": 2, "disagree": 0}, "on_each_pair's_order": {"agree": 0, "disagree": 0, "too_close_to_tell": 1}, "mean_difference": 0.08, "mean_absolute_difference_as_percent_of_the_mean_size": 11.8, "mean_absolute_difference_in_changes_between_members_as_percent_of_their_mean_size": null}, "rev-vdW-DF2 against r²SCAN+rVV10": {"on_each_member's_sign": {"agree": 2, "disagree": 0}, "on_each_pair's_order": {"agree": 0, "disagree": 0, "too_close_to_tell": 1}, "mean_difference": 0.09, "mean_absolute_difference_as_percent_of_the_mean_size": 13.2, "mean_absolute_difference_in_changes_between_members_as_percent_of_their_mean_size": null}, "RPBE against r²SCAN+rVV10": {"on_each_member's_sign": {"agree": 0, "disagree": 2}, "on_each_pair's_order": {"agree": 0, "disagree": 0, "too_close_to_tell": 1}, "mean_difference": 0.765, "mean_absolute_difference_as_percent_of_the_mean_size": 112.5, "mean_absolute_difference_in_changes_between_members_as_percent_of_their_mean_size": null}, "ωB97M-V on a cluster against r²SCAN+rVV10": {"on_each_member's_sign": {"agree": 2, "disagree": 0}, "on_each_pair's_order": {"agree": 0, "disagree": 0, "too_close_to_tell": 1}, "mean_difference": 0.06, "mean_absolute_difference_as_percent_of_the_mean_size": 8.8, "mean_absolute_difference_in_changes_between_members_as_percent_of_their_mean_size": null}}}, {"quantity": "the reaction energy, in eV", "methods_and_checks": ["Plane-wave PAW DFT on slabs in VASP 6.6.1, with no zero-point terms. A learned potential proposed the structures, r²SCAN+rVV10 converged them, and any other method is a single point on those. Where 17 saddles from the same search were set against experiments, mostly for small molecules on silicon and metals, r²SCAN+rVV10's energy from the gas was off by 0.38 eV on average (70% of their mean size), and too low in 16. Against seven measured activation energies of eliminations from silanes, halodisilanes and germanes in the gas, r²SCAN+rVV10 with zero-point terms was off by 0.18 eV on average (8%), and missed our mark on the changes between like reactions (0.28 eV off, or about 100% of their mean size). On those molecules ωB97M-V (7%) and CCSD(T) (5%) met our marks. The highest step of one atom's removal didn't predict the measured activation energies of eight whole etches of Si and SiO₂, and missed our mark. Three of those, all by halogens or their atoms, had a stage for which no path to a stable product was found, and the other five were off by 0.8 eV on average (about 80%). These checks, and any counts of repeated searches, are from calculations in our DFT code, another code. The quickest 26 of 28 steps that were searched afresh in both codes had the same sort of outcome, though in one a search found only a part of the path. Their r²SCAN+rVV10 barriers and other energies differed by a mean 0.018 eV (under 2%), and by at most 0.05 eV but for two reaction energies (0.13 and 0.28 eV), whose searches probably found different products. The other 2 weren't compared. RPBE has no dispersion term, so can put a state that dispersion binds, as it does a large adsorbed molecule, far too high. The methods' agreement is therefore also counted without it. A value “on a cluster” is a hybrid's on the slab, corrected to the named method on a cluster that is cut from it, and so isn't independent of that hybrid's."], "members": [{"member": "to *Ge (a back bond)", "note": "It's to the lowest product found. The path's own is +0.71 eV in r²SCAN+rVV10. ", "r²SCAN+rVV10": 0.62, "HSE06-D3(BJ)": 0.77, "rev-vdW-DF2": 0.65, "RPBE": 1.03}, {"member": "to *GeH (a dimer bond)", "note": "It's to the lowest product found. The path's own is +0.05 eV in r²SCAN+rVV10. ", "r²SCAN+rVV10": -0.04, "HSE06-D3(BJ)": 0.06, "rev-vdW-DF2": 0.02, "RPBE": 0.45}], "agreement": {"margin": 0.03, "all methods but RPBE": {"on_each_member's_sign": {"agree": 1, "disagree": 1}, "on_each_pair's_order": {"agree": 1, "disagree": 0}}, "all methods": {"on_each_member's_sign": {"agree": 1, "disagree": 1}, "on_each_pair's_order": {"agree": 1, "disagree": 0}}, "HSE06-D3(BJ) against r²SCAN+rVV10": {"on_each_member's_sign": {"agree": 1, "disagree": 1}, "on_each_pair's_order": {"agree": 1, "disagree": 0}, "mean_difference": 0.125, "mean_absolute_difference_as_percent_of_the_mean_size": 37.9, "mean_absolute_difference_in_changes_between_members_as_percent_of_their_mean_size": 7.6}, "rev-vdW-DF2 against r²SCAN+rVV10": {"on_each_member's_sign": {"agree": 1, "disagree": 0, "too_close_to_tell": 1}, "on_each_pair's_order": {"agree": 1, "disagree": 0}, "mean_difference": 0.045, "mean_absolute_difference_as_percent_of_the_mean_size": 13.6, "mean_absolute_difference_in_changes_between_members_as_percent_of_their_mean_size": 4.5}, "RPBE against r²SCAN+rVV10": {"on_each_member's_sign": {"agree": 1, "disagree": 1}, "on_each_pair's_order": {"agree": 1, "disagree": 0}, "mean_difference": 0.45, "mean_absolute_difference_as_percent_of_the_mean_size": 136.4, "mean_absolute_difference_in_changes_between_members_as_percent_of_their_mean_size": 12.1}}}]}